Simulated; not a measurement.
{"formula": "CoNi6Rh", "space_group": "P4/mmm", "property": "orbital make-up of the electronic states", "method": {"name": "r²SCAN, with Löwdin's projections of the states", "program": "our DFT code", "known_error": "In our tests on 61 crystals, our DFT code and VASP agreed within 0.05 eV on a centre and 1 point on a share nine times in ten, but another choice of orbitals often changes a share by 10 to 60% of itself, and typically moves a centre by 0.1 eV, or by 0.3 for an early metal's d and 0.7 for a metal's p."}, "notes": ["Our DFT code projects the states on free atoms' orbitals, made orthogonal by Löwdin's method, and our own script averages over energy, so counts and shares are approximate.", "A shell's centre is the mean energy of the middle 80% of its filled states, over all its element's atoms, and its marks are the means around their 10% and 90% points. Its count includes its share of the bonds, so a formally empty shell has one too.", "Energies are from the Fermi level, and states are counted down to −12 eV. A shell may have gaps between its marks, so its centre is a mean and needn't be a level. Weight in a distant band can pull a mark far out, and the centre too.", "Densities of states are of both spins, and are converged to about 5%, except beside narrow peaks and in dips. Those at the Fermi level are averaged over about 0.1 eV, so beside a steep edge they take in its tail.", "The rest of the states lies in shells that aren't named, such as most elements' outer s, or in no orbital, as between the atoms. Most metals' empty p shells aren't projected on, so their neighbours' counts and shares take in part of that weight.", "The remaining notes are on the crystal's structure and ground state.", "r²SCAN puts the magnetic metals Cr, Fe and Co too low in energy beside many of their compounds, so one that has been made can seem unstable, most of all where that element is among its competing phases.", "r²SCAN can give a metal moments that are too large, or that the real one lacks, and can choose the wrong order."], "caution": "The crystal's structure or ground state is in some doubt; see the notes after the results.", "values": {"filled_shells": {"Co 3d": {"electrons_per_atom": 7.7, "centre_eV": -3.05, "lower_mark_eV": -5.1, "upper_mark_eV": -0.9}, "Ni 3d": {"electrons_per_atom": 8.8, "centre_eV": -2.43, "lower_mark_eV": -4.5, "upper_mark_eV": -0.9}, "Rh 4d": {"electrons_per_atom": 8.4, "centre_eV": -3.07, "lower_mark_eV": -5.3, "upper_mark_eV": -0.7}}, "states_at_the_fermi_level_per_eV_per_atom": 0.99, "mean_states_per_eV_per_atom_in_ranges_from_the_fermi_level": {"−1.5 to 0 eV": 1.52, "−0.3 to 0 eV": 0.98, "0 to 0.3 eV": 1.13, "0 to 1.5 eV": 0.8}, "shares_at_the_fermi_level_percent": {"Ni 3d": 68, "Co 3d": 13, "Rh 4d": 11, "the rest": 9}, "states_at_the_fermi_level_per_eV_per_atom_of_its_element": {"Co 3d": 1.01, "Ni 3d": 0.9, "Rh 4d": 0.85}}, "structure": {"cell": {"a": 3.564, "c": 6.979}, "sites": [["Co", "1a", 0, 0, 0], ["Ni", "1c", 0.5, 0.5, 0], ["Ni", "1d", 0.5, 0.5, 0.5], ["Ni", "4i", 0, 0.5, 0.2406], ["Rh", "1b", 0, 0, 0.5]], "relaxed_in": "r²SCAN", "starting_structure": "a calculated one from the Alexandria database"}, "ground_state": {"method": "r²SCAN", "program": "our DFT code", "energy_above_hull_meV_per_atom": 18, "magnetic_order": "ferromagnetic"}, "notes_on_the_results": {"notes": ["Within 1.5 eV of the Fermi level the density of states, per eV and atom and averaged over about 0.1 eV, is highest (2.67) at the lower end of that range. Within 1.5 eV of the Fermi level it is lowest (0.32) at the upper end of that range.", "The remaining notes are on the crystal's structure and ground state.", "The ground state leaves out spin–orbit coupling, which is strong on Rh, and can change or remove the moments, and with them the order and any gap."]}, "run_times": {"this_property": ["Our DFT code, r²SCAN single point with density of states (8 atoms, 500 k-points, 3,240-point k-mesh for the density of states, spin-polarised): 26 s on 16 vCPUs (AMD EPYC)."]}}